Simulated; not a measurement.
{"formula": "AgCu3In4Te8", "space_group": "P1", "property": "Seebeck coefficient against doping and temperature", "of": {"carriers": "electrons"}, "method": {"name": "Boltzmann equation at a constant relaxation time, on HSE06's bands with spin–orbit coupling, as our own script fitted them to its levels and r²SCAN's", "program": "The DFT code and BoltzTraP2 26.3.1", "known_error": "In our tests on 16 doped crystals with gaps under 1 eV in r²SCAN, it missed 66 measured coefficients by 20 μV/K in the median, and nine in ten by under 70. Our checks add no k-points between the lines that a note describes, so a value can occasionally be off by several times what they show, above all where many bands cross near an edge, as in a supercell."}, "notes": ["Each mass is that of one parabolic band with as many electrons and the same conductivity or Seebeck coefficient. Those are of the electrons alone, and count the undoped crystal's own among them.", "The values without an axis are for grains of all orientations side by side. In so low a symmetry the axes are the conductivity's principal ones, which are found anew at each doping and temperature.", "While one sign of carrier conducts, the coefficient depends on how the relaxation time changes with energy, and not on its length. The second set of values has scattering in proportion to the density of states, which in doped crystals missed measurements by more, nearly always falling short, and sometimes had the wrong sign.", "Doping only moves the Fermi level in the static crystal's bands, which is crude at 10²¹ per cm³. Phonon drag and polarons are left out, and whether the crystal can be so doped or so heated isn't calculated.", "The remaining notes are on the crystal's structure and ground state.", "The ground state's two gaps alone don't show whether spin–orbit coupling has inverted the bands.", "r²SCAN+rVV10 puts Cu's and Ag's filled d levels too high, so such a compound's gap is typically 0.6 to 1.1 eV too narrow, and can close.", "With spin–orbit coupling a gap in r²SCAN+rVV10 is usually too narrow, unless the bands are inverted, so it needn't be nearer the real one than the gap without."], "caution": "Some of these results are doubtful; see the notes after them.", "structure": {"cell": {"a": 6.255, "b": 7.669, "c": 11.719, "alpha": 77.33, "beta": 74.52, "gamma": 65.94}, "sites": [["Ag", "1a", 0, 0, 0], ["Cu", "1a", -0.002, 0.5024, 0.4978], ["Cu", "1a", 0.7463, 0.1274, 0.3798], ["Cu", "1a", 0.7517, 0.6254, 0.8675], ["In", "1a", 0.2471, 0.3764, 0.1273], ["In", "1a", 0.2506, 0.8768, 0.6197], ["In", "1a", 0.5002, 0.2561, 0.7444], ["In", "1a", 0.4981, 0.7466, 0.2529], ["Te", "1a", 0.0875, 0.813, 0.4357], ["Te", "1a", 0.1013, 0.3305, 0.9322], ["Te", "1a", 0.3682, 0.2085, 0.5452], ["Te", "1a", 0.4005, 0.6872, 0.0475], ["Te", "1a", 0.6386, 0.064, 0.1994], ["Te", "1a", 0.6573, 0.5658, 0.6828], ["Te", "1a", 0.8674, 0.9218, 0.8163], ["Te", "1a", 0.8731, 0.4206, 0.3301]], "relaxed_in": "r²SCAN+rVV10", "starting_structure": "a calculated one from the Materials Project"}, "values": {"net_doping_per_cm3": [1e+18, 1e+19, 1e+20, 1e+21], "seebeck_coefficient_microvolt_per_K": {"300 K": [-178, -58, -49, null], "600 K": [-272, -118, -94, null], "900 K": [-347, -190, -135, null]}, "seebeck_coefficient_with_scattering_by_density_of_states_microvolt_per_K": {"300 K": [-125, -21, 47, null], "600 K": [-204, -50, 54, null], "900 K": [-261, -89, 34, null]}, "seebeck_coefficient_by_axis_microvolt_per_K": {"best conducting": {"300 K": [-178, -58, -53, null], "600 K": [-272, -119, -100, null], "900 K": [-351, -195, -144, null]}, "second": {"300 K": [-178, -59, -52, null], "600 K": [-272, -119, -100, null], "900 K": [-350, -195, -142, null]}, "third": {"300 K": [-177, -57, -41, null], "600 K": [-270, -114, -76, null], "900 K": [-338, -179, -111, null]}}, "conductivity_over_relaxation_time_1e18_per_ohm_m_s": {"300 K": [0.31, 2.4, 12, null], "600 K": [0.27, 2.2, 11, null], "900 K": [0.22, 1.8, 10, null]}, "conductivity_over_relaxation_time_by_axis_1e18_per_ohm_m_s": {"best conducting": {"300 K": [0.33, 2.5, 13, null], "600 K": [0.28, 2.3, 12, null], "900 K": [0.23, 1.9, 11, null]}, "second": {"300 K": [0.32, 2.5, 13, null], "600 K": [0.28, 2.3, 12, null], "900 K": [0.23, 1.9, 11, null]}, "third": {"300 K": [0.29, 2.2, 9.7, null], "600 K": [0.24, 2.0, 9.0, null], "900 K": [0.2, 1.6, 7.9, null]}}, "undoped_seebeck_coefficient_microvolt_per_K": {"600 K": -414, "900 K": -267}, "undoped_seebeck_coefficient_with_scattering_by_density_of_states_microvolt_per_K": {"600 K": -629, "900 K": -416}, "undoped_seebeck_coefficient_by_axis_microvolt_per_K": {"best conducting": {"600 K": -424, "900 K": -280}, "second": {"600 K": -422, "900 K": -279}, "third": {"600 K": -394, "900 K": -240}}, "undoped_conductivity_over_relaxation_time_1e18_per_ohm_m_s": {"600 K": 0.0019, "900 K": 0.038}, "undoped_conductivity_over_relaxation_time_by_axis_1e18_per_ohm_m_s": {"best conducting": {"600 K": 0.002, "900 K": 0.04}, "second": {"600 K": 0.0019, "900 K": 0.039}, "third": {"600 K": 0.0017, "900 K": 0.035}}, "undoped_carriers_of_each_sign_per_cm3": {"600 K": 5600000000000000.0, "900 K": 1.4e+17}, "fermi_level_above_the_conduction_band_bottom_eV": {"300 K": [0.03, 0.18, 0.46, null], "600 K": [-0.02, 0.15, 0.43, null], "900 K": [-0.11, 0.1, 0.38, null]}, "conductivity_mass_in_electron_masses": {"300 K": [0.09, 0.12, 0.24, null], "600 K": [0.1, 0.13, 0.25, null], "900 K": [0.13, 0.15, 0.28, null]}, "seebeck_mass_in_electron_masses": {"300 K": [0.079, 0.092, 0.36, null], "600 K": [0.087, 0.1, 0.36, null], "900 K": [0.11, 0.14, 0.38, null]}, "highest_power_factor_over_relaxation_time_1e10_W_per_m_K2_s": {"300 K": 3.7, "600 K": 15, "900 K": 29}, "doping_at_that_power_factor_per_cm3": {"300 K": 1e+20, "600 K": 2e+20, "900 K": 3e+20}, "seebeck_coefficient_at_that_power_factor_microvolt_per_K": {"300 K": -50, "600 K": -92, "900 K": -119}, "with_a_coefficient_of_at_least_100_microvolt_per_K": {"highest_power_factor_over_relaxation_time_1e10_W_per_m_K2_s": {"300 K": 1.0, "600 K": 3.1}, "doping_at_that_power_factor_per_cm3": {"300 K": 2e+18, "600 K": 2e+19}, "seebeck_coefficient_at_that_power_factor_microvolt_per_K": {"300 K": -130, "600 K": -101}}, "gap_of_these_bands_eV": 0.75}, "ground_state": {"method": "r²SCAN+rVV10", "program": "dft", "energy_above_hull_meV_per_atom": 2, "magnetic_order": "none"}, "notes_on_the_results": {"notes": ["The bands are r²SCAN's, corrected by a fit to HSE06's own levels at 37 k-points. Near the edges the fit misses a point that is left out of it by about 3 meV, on average.", "The bands have a gap of 0.75 eV, against a gap of 0.30 eV in r²SCAN with spin–orbit coupling. HSE06 was made self-consistent on a thin k-mesh, which can widen a narrow gap by about 0.05 eV.", "Within 0.3 eV of their bottom, the conduction bands have minima at Γ (one valley).", "The sums count the calculated bands' states within 1.2 eV of the band edges, with BoltzTraP2's limit on the Fermi function's argument (fd._FD_XMAX) set to 60. For the second set, our script finds the mean squared velocity at each energy in bins of 0.005 meV, on up to eight randomly shifted k-meshes.", "BoltzTraP2 interpolated the bands from 1,443 k-points that symmetry leaves distinct, and misses further points near the edges by about 1 meV. The crystal's lattice planes lie up to 11.2 Å apart, so each k-point near a band edge was put on a line of 12 across the zone, at right angles to those planes. As a check, the sums were repeated with lines of half as many, and with a Fourier series that is smoother from one line to the next, each time with other random shifts. That changes the given tables of Seebeck coefficients and conductivities by 2% or less, with a coefficient's size taken as at least 86 μV/K and at most 500.", "The undoped values hang on the gap, and the coefficient above all on the assumption that electrons and holes have the same relaxation time. At 600 K they hold only for a perfect crystal, since a real one's defects can outnumber so few carriers. At 300 K so few carriers cross the gap that they aren't given.", "A null Seebeck coefficient at one doping is where the Fermi level would lie over 0.5 eV beyond the gap, which wasn't calculated.", "The highest power factor is sought among the dopings of 10¹⁷ to 10²¹ per cm³ that give the coefficient the carriers' own sign, and leave the Fermi level within 0.5 eV of the gap. At 300, 600 and 900 K it is still rising at one of those limits. At 300 and 600 K its coefficient is under 100 μV/K in size, so the carriers' own conduction of heat would leave a poor thermoelectric."]}, "run_times": {"this_property": ["r²SCAN single point (16 atoms, 24 k-points): 39 s on 4 vCPUs (AMD EPYC).", "r²SCAN single point (16 atoms, 90 k-points): 39 s on 16 vCPUs (AMD EPYC).", "r²SCAN single point with band energies, 2 runs (16 atoms, 60 k-points): 21 s (bands at 7 k-points) and 2.0 min (bands at 172 k-points) on 16 vCPUs (AMD EPYC).", "r²SCAN+SOC single point with band energies, 14 runs (16 atoms, 40 k-points): from 62 s (bands at 19 k-points) to 2.4 min (bands at 50 k-points) on 16 vCPUs (AMD EPYC), summing to 24 min.", "Gaussian-process model of a hybrid's correction to the bands, 3 runs: 2 to 3 s each on 4 vCPUs (AMD EPYC), summing to 8 s.", "HSE06+SOC single point with band energies, 5 runs (16 atoms, 12 k-points, bands at 6 k-points, light settings): 3.4 to 6.6 min each on 32 vCPUs, summing to 21 min.", "r²SCAN+SOC single point with band energies, 16 runs (16 atoms, 40 k-points): from 2.4 min (bands at 60 k-points) to 11 min (bands at 59 k-points) on 16 vCPUs (Intel Xeon), summing to 81 min.", "BoltzTraP2, band interpolation and Boltzmann transport, 3 runs (16 atoms, 14 bands): from 45 s to 78 s (both of those: 1,443 irreducible k-points) on 4 vCPUs (AMD EPYC), summing to 3.2 min.", "BoltzTraP2, band interpolation and search for valleys (16 atoms, 14 bands, 493 irreducible k-points): 20 s on 4 vCPUs (AMD EPYC).", "Together these used 40 vCPU-hours."]}}